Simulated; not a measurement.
{"material": "amorphous SiO₂/largely crystalline HfO₂ with an oxide layer of 75% W and 25% Na", "family": "dipole layers between amorphous silica and largely crystalline hafnia", "design": {"dopant": "W", "codopant": "Na", "share": 25}, "added_cations_1e14_per_cm2": {"Na": 1.81, "W": 5.44}, "method": "Learned potentials made this structure. NEP89 quenched the two films, and PET-MAD relaxed them, and then, with every mass set to 25 u, melted the middle of the stack at 5000 K, held it at 3200 K for 4.5 ps, cooled it to 1400 K in 9 ps and then to 100 K, and relaxed it. r²SCAN at 500 eV (PAW, Γ point, dipole correction) then relaxed it for up to 12 steps, towards 0.12 eV/Å. Atoms tagged 0 stayed where the potentials put them, and those tagged 2 moved as one body. The undoped stacks' and crystalline oxides' values were calculated beforehand in the DFT code, with the same PAW files. A threshold shift is the vacuum step of a blank, which is the same stack with a layer of HfO₂, less this stack's.", "check_against_measurements": "This method missed its check: for six elements, differences between mean shifts were 0.32 V off, where 0.25 was allowed and predicting no change gives 0.44. That supports a large change's direction, and not its size. The other quantities are unchecked. No measured shift was compared for Na. No measured shift was compared for W.", "limits": "There is no silicon channel, gate metal or fixed charge, and the layer was put at the interface by hand. The potentials have no explicit long-range electrostatics. PET-MAD's energies favour large dipoles more than r²SCAN's do, so it probably exaggerates differences between layers. The slab's free faces can set its gap. The melt's height is fixed by an assumed volume for each oxide, which the added thickness mostly repeats.", "note": "This is one small glass. Its step scatters from glass to glass by 0.6 to 1.2 V, depending on the layer, so only the mean of many is a prediction. A state's shares are as the DFT code divides it among the atoms, and another division would give other shares.", "zero_of_the_shifts": "The blank only adds HfO₂ to HfO₂, which should shift nothing, yet its vacuum step lies 0.26 ± 0.05 V from that of the stack with no layer, for an unknown cause. So the zero of these shifts is unsure by about that much, and those from the blank were mostly more negative than the measured ones.", "threshold_shift_of_all_cells_V": {"mean": -0.614, "standard_error": 0.08, "cells": 126, "mean_from_the_stack_with_no_layer": -0.355}, "r2SCAN": {"vacuum_step_hafnia_less_silica_eV": -0.662, "slab_gap_eV": 2.734, "highest_filled_state_shares": {"Si": 0.0, "O": 0.95, "Hf": 0.05, "Na": 0.0, "W": 0.0}, "lowest_empty_state_shares": {"Si": 0.0, "O": 0.39, "Hf": 0.02, "Na": 0.0, "W": 0.58}, "threshold_shift_V": -0.939, "largest_force_left_eV_per_angstrom": 0.048, "dopants": {"Na": {"effective_coordination_number": 4.02, "oxygen_bond_angstrom": 2.384, "share_of_its_oxygens_on_Si": 0.33, "share_of_its_oxygens_on_Hf": 0.11}, "W": {"effective_coordination_number": 4.34, "oxygen_bond_angstrom": 1.823, "share_of_its_oxygens_on_Si": 0.04, "share_of_its_oxygens_on_Hf": 0.48}}, "Si_O_Si_bridges": 48, "oxygens_on_one_Si": 1, "O_O_bonds": 0}, "structure_from_the_learned_potentials": {"cell_angstrom": [10.5, 10.5, 30.0], "elements": "Si Si Si Si O Si O O O O O O O O Si O Si O O O O Si Si O Si O Si Si O Si O Si O O Si O O Si Si O Si O O O Si O Si O O O O O O O O Si O O O Si O O O O O O Si O O O Si O O O O Hf Hf Hf O O Hf O Hf O Hf O O Hf O O Hf Hf O O Hf Hf O O Hf Hf O O O O Hf O O Hf O Hf O O Hf O O O O O O O Hf O O O O Hf Hf O O O O O Hf Hf O O O O O O O O Hf Hf O O O Na O Na O O O W O O O W W O O O O W O O W O W O O", "tags": "101101010100101010011001100100000010100100011100110111110010110101011110122222222111122111122121111111221112212121212212111211212211122212122222111111111111111111111111111", "positions_angstrom": [[5.176, 10.044, 11.696], [0.029, 0.477, 6.173], [3.893, 2.092, 11.524], [1.354, 1.182, 9.844], [0.359, 4.674, 5.534], [9.216, 2.563, 10.875], [9.82, 3.483, 7.556], [8.496, 1.279, 11.553], [0.684, 6.24, 7.744], [6.778, 9.787, 11.837], [0.181, 1.954, 5.522], [3.672, 9.9, 7.826], [10.255, 7.721, 9.879], [10.15, 7.222, 5.545], [4.437, 3.958, 9.435], [7.643, 7.976, 5.623], [10.291, 6.23, 9.126], [6.54, 6.491, 7.421], [8.519, 3.264, 5.253], [4.824, 10.228, 10.125], [1.474, 8.255, 11.983], [5.299, 6.483, 8.433], [2.772, 0.63, 7.224], [3.57, 3.454, 12.401], [8.256, 10.208, 11.263], [7.267, 3.893, 7.476], [9.726, 9.904, 8.694], [2.822, 4.759, 11.693], [4.418, 3.445, 7.925], [9.18, 8.419, 6.05], [9.658, 9.838, 5.374], [4.358, 3.107, 6.354], [4.987, 6.878, 5.342], [2.139, 1.494, 8.452], [10.368, 5.09, 12.019], [1.559, 10.446, 6.382], [4.237, 8.777, 12.248], [0.732, 6.16, 6.114], [6.57, 6.749, 5.833], [5.315, 7.998, 8.984], [3.713, 6.039, 6.005], [9.44, 8.628, 7.669], [3.912, 6.239, 7.609], [4.854, 2.667, 10.333], [4.172, 9.12, 9.149], [3.349, 6.324, 11.931], [8.556, 4.02, 8.43], [9.779, 0.637, 7.618], [4.705, 0.955, 12.372], [9.877, 6.736, 12.279], [2.232, 6.563, 5.612], [0.188, 2.195, 10.292], [5.402, 5.286, 9.529], [9.431, 9.269, 11.924], [8.268, 3.05, 9.665], [10.427, 8.072, 11.472], [7.074, 5.351, 5.182], [8.817, 5.601, 8.754], [9.331, 3.845, 11.836], [9.993, 3.36, 5.945], [0.315, 5.34, 10.376], [2.516, 1.345, 10.999], [3.708, 4.437, 5.657], [0.597, 10.217, 9.614], [3.584, 1.677, 6.266], [1.398, 4.654, 12.445], [7.146, 3.866, 5.851], [3.01, 4.453, 10.097], [3.01, 8.303, 9.963], [8.423, 9.992, 9.659], [3.009, 7.9, 11.54], [5.812, 2.971, 5.621], [2.892, 5.669, 18.909], [0.714, 6.641, 24.765], [7.717, 6.64, 24.758], [4.216, 0.022, 23.287], [5.966, 2.686, 24.388], [7.716, 0.024, 23.289], [5.966, 4.157, 22.995], [9.468, 6.685, 22.802], [9.465, 2.686, 24.394], [8.122, 8.973, 17.448], [4.271, 9.476, 19.461], [7.631, 0.246, 21.166], [0.833, 9.628, 19.318], [5.967, 6.684, 22.802], [9.467, 4.157, 23.003], [4.336, 4.284, 19.526], [9.788, 8.198, 14.882], [3.08, 2.796, 18.595], [7.589, 9.617, 19.458], [7.717, 5.271, 23.284], [7.712, 3.834, 24.815], [0.78, 5.638, 21.158], [0.716, 5.273, 23.29], [7.582, 4.222, 19.58], [4.166, 2.826, 20.975], [0.417, 8.036, 20.411], [9.67, 4.573, 17.471], [2.409, 1.772, 20.705], [4.786, 2.195, 16.494], [7.913, 8.009, 20.641], [2.463, 1.437, 22.805], [2.465, 9.41, 23.004], [9.55, 1.752, 20.6], [0.751, 2.771, 20.684], [9.45, 0.125, 19.277], [0.714, 0.024, 23.29], [5.968, 1.434, 22.804], [6.005, 7.001, 20.705], [2.462, 6.688, 22.806], [0.312, 8.972, 17.388], [4.216, 5.272, 23.286], [4.103, 5.515, 21.166], [4.218, 6.638, 24.76], [7.74, 5.489, 21.217], [9.465, 9.408, 22.998], [4.217, 3.831, 24.813], [4.196, 0.259, 21.079], [5.967, 9.406, 22.998], [5.95, 1.654, 20.72], [5.999, 0.356, 19.185], [7.751, 2.754, 20.971], [0.715, 1.391, 24.765], [0.821, 0.246, 21.111], [9.534, 6.637, 20.724], [2.466, 2.686, 24.39], [2.125, 1.34, 16.148], [7.714, 9.082, 24.815], [0.713, 9.084, 24.816], [3.252, 6.802, 16.016], [9.933, 5.038, 13.823], [2.46, 6.851, 20.596], [2.465, 7.936, 24.392], [4.217, 9.081, 24.814], [0.716, 3.834, 24.818], [2.355, 0.53, 19.019], [7.716, 1.391, 24.764], [4.216, 7.998, 20.952], [4.215, 1.389, 24.759], [2.466, 4.158, 23.001], [9.465, 1.437, 22.808], [5.966, 7.934, 24.388], [9.465, 7.935, 24.388], [5.956, 3.024, 19.162], [0.929, 5.448, 17.215], [8.274, 10.396, 15.107], [5.021, 6.742, 14.305], [9.801, 3.128, 16.087], [1.181, 3.156, 14.396], [8.869, 5.979, 16.099], [5.972, 5.554, 19.376], [5.742, 4.638, 14.958], [8.929, 1.703, 15.285], [7.404, 4.277, 17.319], [4.054, 10.202, 17.429], [9.019, 5.758, 18.99], [2.764, 5.395, 16.896], [3.34, 1.353, 17.35], [4.63, 4.646, 17.344], [10.016, 0.656, 16.518], [9.254, 3.141, 18.915], [7.441, 6.693, 13.834], [9.41, 9.385, 16.315], [7.24, 2.445, 15.437], [5.922, 8.36, 19.147], [9.05, 6.507, 14.43], [9.746, 1.849, 13.784], [5.965, 3.682, 16.361], [2.683, 4.144, 15.688], [2.53, 8.427, 19.198]]}, "structure_after_r2SCAN": {"cell_angstrom": [10.5, 10.5, 30.0], "elements": "Si Si Si Si O Si O O O O O O O O Si O Si O O O O Si Si O Si O Si Si O Si O Si O O Si O O Si Si O Si O O O Si O Si O O O O O O O O Si O O O Si O O O O O O Si O O O Si O O O O Hf Hf Hf O O Hf O Hf O Hf O O Hf O O Hf Hf O O Hf Hf O O Hf Hf O O O O Hf O O Hf O Hf O O Hf O O O O O O O Hf O O O O Hf Hf O O O O O Hf Hf O O O O O O O O Hf Hf O O O Na O Na O O O W O O O W W O O O O W O O W O W O O", "tags": "101101010100101010011001100100000010100100011100110111110010110101011110122222222111122111122121111111221112212121212212111211212211122212122222111111111111111111111111111", "positions_angstrom": [[5.184, 10.043, 11.688], [0.029, 0.477, 6.173], [3.924, 2.087, 11.504], [1.364, 1.171, 9.848], [0.359, 4.674, 5.534], [9.232, 2.546, 10.888], [9.82, 3.483, 7.556], [8.53, 1.255, 11.579], [0.684, 6.24, 7.744], [6.785, 9.779, 11.833], [0.181, 1.954, 5.522], [3.672, 9.9, 7.826], [10.254, 7.688, 9.903], [10.15, 7.222, 5.545], [4.466, 3.951, 9.428], [7.643, 7.976, 5.623], [10.298, 6.209, 9.138], [6.54, 6.491, 7.421], [8.519, 3.264, 5.253], [4.844, 10.232, 10.113], [1.476, 8.242, 11.983], [5.299, 6.483, 8.433], [2.772, 0.63, 7.224], [3.618, 3.462, 12.37], [8.272, 10.186, 11.278], [7.267, 3.893, 7.476], [9.726, 9.904, 8.694], [2.861, 4.76, 11.649], [4.418, 3.445, 7.925], [9.18, 8.419, 6.05], [9.658, 9.838, 5.374], [4.358, 3.107, 6.354], [4.987, 6.878, 5.342], [2.139, 1.494, 8.452], [10.406, 5.047, 12.035], [1.559, 10.446, 6.382], [4.222, 8.799, 12.221], [0.732, 6.16, 6.114], [6.57, 6.749, 5.833], [5.311, 7.995, 8.985], [3.713, 6.039, 6.005], [9.44, 8.628, 7.669], [3.912, 6.239, 7.609], [4.888, 2.659, 10.316], [4.175, 9.125, 9.151], [3.352, 6.328, 11.852], [8.556, 4.02, 8.43], [9.779, 0.637, 7.618], [4.733, 0.961, 12.36], [9.927, 6.676, 12.324], [2.232, 6.563, 5.612], [0.197, 2.18, 10.29], [5.426, 5.28, 9.52], [9.424, 9.219, 11.93], [8.29, 3.048, 9.672], [10.426, 8.018, 11.504], [7.074, 5.351, 5.182], [8.817, 5.601, 8.754], [9.353, 3.814, 11.862], [9.993, 3.36, 5.945], [0.316, 5.297, 10.37], [2.54, 1.342, 10.988], [3.708, 4.437, 5.657], [0.605, 10.209, 9.603], [3.584, 1.677, 6.266], [1.452, 4.619, 12.402], [7.146, 3.866, 5.851], [3.028, 4.432, 10.059], [2.999, 8.324, 9.95], [8.433, 9.993, 9.667], [3.008, 7.907, 11.526], [5.812, 2.971, 5.621], [3.374, 5.367, 19.038], [1.212, 6.325, 24.9], [8.215, 6.324, 24.893], [4.715, -0.294, 23.423], [6.464, 2.37, 24.523], [8.214, -0.292, 23.424], [6.464, 3.841, 23.131], [9.967, 6.369, 22.938], [9.964, 2.37, 24.53], [8.609, 8.812, 17.523], [4.786, 9.162, 19.603], [8.135, -0.063, 21.294], [1.34, 9.337, 19.446], [6.466, 6.368, 22.938], [9.965, 3.841, 23.139], [4.823, 3.978, 19.649], [10.288, 7.973, 15.021], [3.553, 2.546, 18.643], [8.097, 9.313, 19.588], [8.215, 4.956, 23.42], [8.21, 3.518, 24.951], [1.285, 5.342, 21.292], [1.215, 4.958, 23.426], [8.073, 3.903, 19.712], [4.641, 2.512, 21.083], [0.873, 7.723, 20.474], [10.135, 4.244, 17.588], [2.888, 1.461, 20.866], [5.298, 1.888, 16.606], [8.424, 7.697, 20.753], [2.961, 1.121, 22.941], [2.963, 9.094, 23.139], [10.032, 1.437, 20.737], [1.232, 2.458, 20.851], [9.953, -0.175, 19.412], [1.212, -0.292, 23.426], [6.466, 1.118, 22.94], [6.524, 6.685, 20.836], [2.961, 6.372, 22.942], [0.836, 8.799, 17.468], [4.714, 4.956, 23.422], [4.588, 5.198, 21.292], [4.716, 6.323, 24.896], [8.231, 5.177, 21.345], [9.964, 9.092, 23.134], [4.715, 3.516, 24.949], [4.694, -0.053, 21.217], [6.465, 9.09, 23.134], [6.437, 1.342, 20.857], [6.505, 0.047, 19.325], [8.245, 2.446, 21.104], [1.214, 1.075, 24.901], [1.332, -0.078, 21.24], [10.03, 6.318, 20.855], [2.964, 2.37, 24.526], [2.63, 1.014, 16.262], [8.213, 8.766, 24.951], [1.211, 8.768, 24.952], [3.671, 6.535, 16.212], [10.091, 4.93, 13.852], [2.958, 6.539, 20.735], [2.963, 7.62, 24.527], [4.715, 8.765, 24.95], [1.215, 3.518, 24.953], [2.85, 0.264, 19.144], [8.215, 1.075, 24.9], [4.733, 7.681, 21.077], [4.714, 1.074, 24.895], [2.964, 3.842, 23.137], [9.964, 1.121, 22.944], [6.465, 7.618, 24.523], [9.963, 7.619, 24.524], [6.442, 2.714, 19.3], [1.4, 5.112, 17.351], [8.844, 10.166, 15.094], [5.503, 6.552, 14.758], [10.274, 2.918, 16.088], [1.543, 3.122, 14.365], [9.317, 5.759, 16.297], [6.465, 5.242, 19.502], [6.236, 4.362, 15.071], [9.39, 1.496, 15.267], [7.888, 3.932, 17.43], [4.55, 9.909, 17.579], [9.512, 5.418, 19.123], [3.224, 5.079, 17.032], [3.828, 1.055, 17.473], [5.114, 4.357, 17.454], [10.441, 0.513, 16.616], [9.746, 2.811, 19.028], [7.725, 6.716, 14.219], [9.925, 9.232, 16.427], [7.705, 2.176, 15.469], [6.436, 8.049, 19.278], [9.362, 6.375, 14.652], [10.169, 1.699, 13.745], [6.431, 3.396, 16.471], [3.154, 3.885, 15.764], [3.027, 8.141, 19.359]]}, "run_times": ["melt and quench of 2 cells with the learned potential PET-MAD, 64 runs (171 atoms): 2,325 to 6,696 s each on 4 vCPUs (AMD EPYC, Intel Xeon).", "r²SCAN relaxation, 127 runs (171 atoms): 141 to 1,203 s each on 16 vCPUs (AMD EPYC, Intel Xeon).", "HSE06 single point, 4 runs (171 atoms): 728 to 1,085 s each on 16 vCPUs (AMD EPYC, Intel Xeon)."]}